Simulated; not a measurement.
{"formula": "AuV2O6", "space_group": "P-1", "property": "magnetic ground state among collinear orders", "method": {"name": "r²SCAN+U (U = 1 eV on V)", "program": "dft", "known_error": "On oxides and halides with a U in our tests, it told rightly whether a magnet has a net moment or is an antiferromagnet in 158 of 184, missed measured ordered moments by 0.3 μB on average, and gave an order to 10 of 11 that really have none. Its competing phases and elements may have used one too. Put on one zero, their energies agreed within 0.13 meV per atom in nine of ten, but about one magnetic run in fifty ended in another state."}, "notes": ["The moments are spins alone, and a site's is that within a sphere whose radius is about 0.4 of its atom's shortest bond.", "A label such as O1 counts that element's sites, in the structure's order.", "The values with spin–orbit coupling rest on a further run, with no atom moved and the spins started along c. All the others leave it out."], "caution": "Some of these results are doubtful; see the notes after them.", "structure": {"cell": {"a": 3.641, "b": 5.15, "c": 6.761, "alpha": 79.6, "beta": 87.22, "gamma": 79.11}, "sites": [["Au", "1a", 0, 0, 0], ["V", "2i", 0.2207, 0.5481, 0.6759], ["O", "2i", 0.1342, 0.8537, 0.7367], ["O", "2i", 0.2632, 0.3219, 0.8875], ["O", "2i", 0.2635, 0.4851, 0.3954]], "relaxed_in": "r²SCAN+U (U = 1 eV on V)", "starting_structure": "a guess, made by putting other elements into another crystal's structure, and relaxing or resizing it with learned potentials"}, "values": {"magnetic_order": "antiferromagnetic", "kind_of_order_is_decided_in_this_method": true, "net_moment_μB_per_formula_unit": 0.0, "site_moments_μB": {"Au": [0.37, -0.37], "V": [0.06, -0.06], "O1": [0.06, -0.06]}, "with_spin_orbit": {"sizes_of_spin_moments_μB": {"Au": 0.35}}, "without_it_on_the_same_k_points": {"sizes_of_spin_moments_μB": {"Au": 0.37}}, "list_of_orders": [{"order": "the ground state's order (spins opposed in none of the Au–Au pairs at 3.64 Å, all at 5.15 Å and all at 6.76 Å)", "energy_meV_per_magnetic_atom": -24}, {"order": "spins opposed in all of the Au–Au pairs at 3.64 Å, all at 5.15 Å and none at 6.76 Å", "energy_meV_per_magnetic_atom": -23}, {"order": "spins opposed in half of the Au–Au pairs at 3.64 Å, all at 5.15 Å and none at 6.76 Å", "energy_meV_per_magnetic_atom": -23}, {"order": "spins opposed in none of the Au–Au pairs at 3.64 Å, all at 5.15 Å and none at 6.76 Å", "energy_meV_per_magnetic_atom": -23}, {"order": "parallel spins", "energy_meV_per_magnetic_atom": 0}]}, "ground_state": {"method": "r²SCAN+U", "program": "dft", "energy_above_hull_meV_per_atom": 51}, "notes_on_the_results": {"notes": ["By their coarse meshes of k-points, the list's energies can be several meV off.", "Spins are parallel out to 3.64 Å, and opposed in all of the Au–Au pairs at 5.15 Å and in all at 5.72 Å. The spins form alternating (011) layers, 4.4 Å apart.", "This is the lowest state found from 20 collinear starts. The list's distances and energies, per Au, are from rougher runs with fewer k-points, on one structure close to the final one. With the two compared states relaxed and with the full k-points, this state lies 9.9 meV per Au below parallel spins. The list leaves out further states, from −0.7 up.", "The crystal has moments on Au, which has no U, and in our tests on such compounds the gap in r²SCAN+U was typically a third of HSE06's."]}}